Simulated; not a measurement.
{"formula": "C13H15Fe2O6PS2", "space_group": "P-1", "property": "Mössbauer parameters", "of": {"nucleus": "57Fe"}, "method": {"name": "r²SCAN+rVV10", "program": "dft", "known_error": "In our tests its isomer shifts missed 37 measured ones by 0.07 mm/s on average, and its splittings were typically a quarter off, but far more in FeSi, FeP and FeSe and where d orbitals are nearly degenerate."}, "notes": ["The parameters are for atoms at rest. Velocities are for the γ ray of 14.41 keV. The splitting has the sign of eQVzz, for the excited level's tabulated quadrupole moment Q of +160 mb (Stone, IAEA, INDC(NDS)-0833, 2021). A site's number counts its element's sites in the structure's order.", "The isomer shift is against α-iron, at room temperature, from the density at the nucleus by a straight line that is fitted to the measured shifts of 37 sites.", "The remaining notes are on the crystal's structure and ground state.", "In a crystal of molecules, the gap in r²SCAN+rVV10 was typically 35 to 45% narrower than by G₀W₀ in our tests."], "values": {"sites": {"Fe1": {"isomer_shift_mm_per_s": -0.18, "quadrupole_splitting_mm_per_s": -0.77, "Vzz_1e21_V_per_m2": -4.6, "asymmetry": 0.17, "Vzz_axis": "towards a neighbouring C"}, "Fe2": {"isomer_shift_mm_per_s": -0.16, "quadrupole_splitting_mm_per_s": 0.7, "Vzz_1e21_V_per_m2": 4.03, "asymmetry": 0.49, "Vzz_axis": "at 68° to its shortest bond (to C)"}}, "mean_isomer_shift_mm_per_s": -0.17}, "structure": {"cell": {"a": 8.819, "b": 10.012, "c": 10.819, "alpha": 105.65, "beta": 93.36, "gamma": 112.4}, "sites": [["Fe", "2i", 0.0621, 0.2574, 0.2816], ["Fe", "2i", 0.299, 0.1829, 0.3236], ["H", "2i", 0.0265, 0.1654, 0.8953], ["H", "2i", 0.0157, 0.6887, 0.1437], ["H", "2i", 0.0452, 0.1869, 0.7382], ["H", "2i", 0.2783, 0.8855, 0.443], ["H", "2i", 0.2787, 0.7402, 0.3057], ["H", "2i", 0.2881, 0.9244, 0.0201], ["H", "2i", 0.3041, 0.7712, 0.0659], ["H", "2i", 0.3031, 0.3048, 0.9731], ["H", "2i", 0.3139, 0.3984, 0.7642], ["H", "2i", 0.3487, 0.524, 0.6729], ["H", "2i", 0.4011, 0.5998, 0.9547], ["H", "2i", 0.4578, 0.9171, 0.3687], ["H", "2i", 0.4708, 0.9562, 0.1239], ["H", "2i", 0.4606, 0.7346, 0.8718], ["H", "2i", 0.4717, 0.6517, 0.3383], ["C", "2i", 0.0117, 0.3036, 0.4384], ["C", "2i", 0.0291, 0.6406, 0.7833], ["C", "2i", 0.0246, 0.8047, 0.1823], ["C", "2i", 0.1144, 0.9178, 0.7735], ["C", "2i", 0.2424, 0.1511, 0.4681], ["C", "2i", 0.3216, 0.8628, 0.3506], ["C", "2i", 0.3295, 0.4778, 0.1546], ["C", "2i", 0.3356, 0.8931, 0.0982], ["C", "2i", 0.3455, 0.3362, 0.0776], ["C", "2i", 0.4077, 0.4999, 0.7503], ["C", "2i", 0.4424, 0.5335, 0.2844], ["C", "2i", 0.4728, 0.6332, 0.881], ["C", "2i", 0.4934, 0.7883, 0.6521], ["P", "2i", 0.2411, 0.9373, 0.2396], ["O", "2i", 0.0135, 0.661, 0.4576], ["O", "2i", 0.1008, 0.5823, 0.8234], ["O", "2i", 0.2029, 0.1241, 0.5618], ["O", "2i", 0.2347, 0.0281, 0.8066], ["O", "2i", 0.244, 0.5355, 0.1186], ["O", "2i", 0.3568, 0.7743, 0.6324], ["S", "2i", 0.1972, 0.1756, 0.1273], ["S", "2i", 0.3237, 0.4238, 0.3877]], "relaxed_in": "r²SCAN+rVV10", "starting_structure": "a measured one from the Crystallography Open Database"}, "ground_state": {"method": "r²SCAN+rVV10", "program": "dft", "energy_above_hull_meV_per_atom": 259, "magnetic_order": "none"}, "notes_on_the_results": {"notes": ["By Löwdin's projections, Fe1's d orbitals hold 6.91 electrons, and dxy + dx²−y² − (dxz + dyz)/2 − dz² is −0.18, with z along the axis of Vzz; Fe2's d orbitals hold 6.96 electrons, and dxy + dx²−y² − (dxz + dyz)/2 − dz² is +0.05, with z along the axis of Vzz. These counts move charge from anions to cations, so they compare only between sites with like neighbours, and to about 0.03 electron. A positive imbalance makes Vzz more positive, but uneven p orbitals, which aren't counted, often outweigh it.", "The remaining notes are on the crystal's structure and ground state.", "Its volume ends 6% smaller than in the measured structure from which it began. The calculation leaves out thermal and zero-point expansion."]}, "run_times": {"this_property": ["r²SCAN+rVV10 single point with electric field gradients (78 atoms, 60 k-points): 33 s on 16 vCPUs (AMD EPYC).", "r²SCAN+rVV10 single point (78 atoms, 60 k-points): 45 s on 16 vCPUs (AMD EPYC).", "Together these used 21 vCPU-minutes."]}}